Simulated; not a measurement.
{"fragment": "Zr(N(CH3)2)2", "formula": "ZrC4H12N2", "face": "ZrSi₂(021)", "about": "Part of a network of reactions for the thermal atomic layer deposition of ZrSi2 on itself. The slab was cut from the crystal at rev-vdW-DF2's lattice (a = 3.698, b = 14.789, c = 3.674 Å), and is 8.9 Å thick, with its lowest 56% of atoms held and Si outermost. In rev-vdW-DF2 it had the lowest surface energy, by only 2.8%, of 36 endings of 9 low-index faces that aren't polar, each in its smallest cell, at chemical potentials midway between those of the film's equilibria with its two neighbouring solids. In rev-vdW-DF2's tests of this slab with Cl, CO and an adatom, a finer k-mesh than the energies' moved an energy of adsorption by up to 0.02 eV (1.3%), a wider cell (where the site was the same) by 0.03 eV (2.3%), and more held layers by 0.10 eV (7.1%), where the percentages are of those energies' mean size. By rev-vdW-DF2's static energies this ending would take up more Si even at the film's Si-poor limit, so a lone fragment here binds to a face that would probably be partly covered.", "method": "Plane-wave PAW DFT. rev-vdW-DF2 made the structures and vibrations, from starts that learned potentials proposed, and r²SCAN+rVV10, optB88-vdW and RPBE are single points on those structures. optB88-vdW is close kin to rev-vdW-DF2, so their agreement shows little, and RPBE has no dispersion, so it binds large fragments too weakly. A star marks what is adsorbed. Each fragment is alone in its cell on a clean face, where a film that grows is crowded and rough. Energies are electronic, with no zero-point energy unless they say so. The slab is Zr18Si36, with its lowest 30 atoms held, in a cell of 0.92 nm² by 27.5 Å, with a dipole correction. Its k-mesh is 2×2 shifted for structures and 3×3 for energies, which are extrapolated from a Gaussian smearing of 0.2 eV. Each energy had a search for lower electronic states. rev-vdW-DF2's also tested for a magnet, and the other methods have spin only where it found one. Free molecules and solids were relaxed in rev-vdW-DF2 too, in cells and meshes of their own, and each method has one cutoff for them and the slab. Atoms count as bonded within 1.22 times the sum of their covalent radii plus 0.1 Å, and hollows of different stacking aren't told apart. Wavenumbers are with the slab held still, so by the reduced mass the stretch of a bond to one of its atoms is too low, by up to about half where that atom is much the lighter.", "search": "The learned potential PET-MAD relaxed 112 starts, which were made by docking it at random sites. It then tried 96 changes to the lowest. Another learned potential relaxed 144 more starts. DFT relaxed 5 of the proposed structures.", "known_errors": ["Against 9 binding energies of H, O and small molecules on Ru, Rh and Ir, derived from measurements, the mean absolute error was 0.33 eV (29% of the mean size) in rev-vdW-DF2, 0.49 (43%) in r²SCAN+rVV10, 0.33 (29%) in optB88-vdW and 0.29 (25%) in RPBE. In rev-vdW-DF2, all of them were too strong. RPBE's error is mostly that of NH₃ and two alkanes, which it binds too weakly or not at all. In rev-vdW-DF2, 7 differences between them of over 0.2 eV (0.61 on average) were 25% off, and 100% had the right sign. So rev-vdW-DF2 missed our pass mark (0.2 eV and 25%, with differences under 50% off and 85% right in sign). Trends between faces are barely tested. No measured case had a halogen, a precursor or a large ligand, or was on Mo or a compound.", "In all 26 whole reactions that were checked against tabulated enthalpies (of metal halides, carbonyls and RuO₄), all four methods put the way from the gaseous precursor to the film too far uphill, by a mean 1.6 to 1.9 eV a molecule (47% to 57% of the mean size). Their spread doesn't show this error, and how it's shared among the steps is unknown.", "A random 75 early fragments were searched again, about three times as hard and from another seed. In rev-vdW-DF2 that found a state over 0.1 eV lower (3% of a mean formation energy) in 6 of them, by at most 0.8 eV. The larger ones among them had had about 50 to 65 starts on PET-MAD, where later ones have 112."], "formation_energy_eV": {"reaction": "Zr(solid) + 4 CH4(g) + 2 NH3(g) → Zr(N(CH3)2)2* + 5 H2(g)", "rev-vdW-DF2": 0.89, "r²SCAN+rVV10": 1.14, "optB88-vdW": 0.75, "RPBE": 3.0, "range": "2.25 eV, 156% of their mean size (0.39 eV without RPBE)", "signs": "agree"}, "in_rev-vdW-DF2": {"bonded": "Zr to 3 Si and 3 Zr; N to 1 Zr", "bonds_to_the_slab_Å": {"Zr1–Si(s)": [2.59, 2.72, 3.04], "Zr1–Zr(s)": [3.25, 3.56, 3.68], "N15–Zr(s)": [2.44]}, "own_bonds_Å": {"Zr1–N6": 2.04, "C2–N6": 1.46, "N6–C7": 1.45, "Zr1–N15": 2.18, "C11–N15": 1.47, "Zr1–C16": 2.72, "N15–C16": 1.46}, "bader_charge_e": 0.6, "bader_charges_e": {"Zr1": 1.72, "C2": 0.32, "N6": -1.15, "C7": 0.35, "C11": 0.3, "N15": -1.18, "C16": 0.28}, "work_function_eV": {"clean": 4.95, "with_it": 3.62}, "d_band_centre_of_the_bonded_atoms_when_clean_eV": 1.3, "largest_move_of_a_slab_atom_Å": 0.28, "wavenumbers_cm-1": "39 59 69 79 94 108 130 160 165 180 207 218 239 262 272 280 290 316 403 486 521 872 917 1031 1041 1050 1055 1096 1107 1113 1139 1182 1230 1373 1383 1386 1401 1404 1409 1418 1423 1431 1436 1452 1463 2700 2852 2862 2865 2874 2899 2907 2915 2918 2947 2981 2997", "poses_and_their_eV_above_it_on_the_structures_mesh": [["Zr to 4 Si and 2 Zr; N to 1 Si", -0.01], ["Zr to 3 Si and 3 Zr; N to 1 Zr", 0.0], ["Zr to 3 Si and 3 Zr; N to 1 Zr", 0.19]], "structure_Å": "Zr1 0.00 0.00 1.09; C2 2.05 0.10 3.19; H3 3.08 -0.26 2.98; H4 1.96 1.11 2.74; H5 1.93 0.22 4.28; N6 1.05 -0.81 2.64; C7 1.16 -2.15 3.17; H8 2.17 -2.57 2.97; H9 1.00 -2.17 4.26; H10 0.43 -2.82 2.69; C11 -2.48 -1.74 2.10; H12 -2.36 -2.55 1.38; H13 -3.54 -1.72 2.41; H14 -1.87 -1.97 3.00; N15 -2.09 -0.45 1.51; C16 -2.25 0.62 2.50; H17 -2.10 0.24 3.52; H18 -1.50 1.45 2.33; H19 -3.22 1.14 2.42; Si(s) 0.07 0.12 -1.94; Zr(s) 2.40 -1.43 -1.31; Zr(s) -2.57 -0.34 -0.88; Zr(s) -0.49 2.75 -1.12; Si(s) 1.82 1.30 -0.45; Si(s) -0.20 -2.00 -0.54"}, "run_times": ["a search for a fragment's poses with the learned potential PET-MAD (73 atoms): 495 s on 16 vCPUs (Intel Xeon).", "relaxations with a learned potential, and not DFT (73 atoms): 28 s on one shared H100.", "rev-vdW-DF2 relaxation of a slab, 6 runs (54 to 73 atoms): 18 to 609 s each on 16 vCPUs (AMD EPYC, Intel Xeon).", "rev-vdW-DF2 single point on a slab, with a search for lower electronic states, 4 runs (54 to 73 atoms): 10 to 330 s each on 16 vCPUs (AMD EPYC, Intel Xeon).", "r²SCAN+rVV10 single point on a slab, with a search for lower electronic states, 2 runs (54 to 73 atoms): 222 to 227 s each on 16 vCPUs (Intel Xeon).", "optB88-vdW single point on a slab, with a search for lower electronic states, 2 runs (54 to 73 atoms): 75 to 111 s each on 16 vCPUs (Intel Xeon).", "RPBE single point on a slab, with a search for lower electronic states, 2 runs (54 to 73 atoms): 25 to 42 s each on 16 vCPUs (AMD EPYC, Intel Xeon).", "rev-vdW-DF2 force constants of an adsorbate by finite differences in the DFT code, 4 runs (73 atoms): 282 to 705 s each on 16 vCPUs (AMD EPYC, Intel Xeon)."]}